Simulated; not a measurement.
{"formula": "BeAl2Po4", "space_group": "I-4", "property": "spin–orbit splittings at the band edges", "method": {"name": "r²SCAN with spin–orbit coupling", "program": "dft", "known_error": "In our tests on 11 semiconductors with no atom heavier than tellurium, r²SCAN's split-off energies were typically 5% under the measured ones (in Carrier and Wei, arXiv:cond-mat/0403409), while its gaps are usually too narrow, and its spin splittings have had only one test against measurement (Sakano et al., arXiv:1205.3005)."}, "notes": ["The bands, and so the gap, were made self-consistent with spin–orbit coupling, with no atom moved.", "Coordinates of k are in the reciprocal axes of the conventional cell.", "The remaining notes are on the crystal's structure and ground state.", "Nearly all the compounds of Po from which the hull is built are copies of like elements' compounds, so a missing competing phase is likelier than usual.", "Without spin–orbit coupling, the gap in r²SCAN+rVV10 of a compound of Pb, Bi or Po can be far wider than the real one, as it is in PbTe and Bi₂Te₃.", "With spin–orbit coupling a gap in r²SCAN+rVV10 is usually too narrow, so it needn't be nearer the real one than the gap without."], "structure": {"cell": {"a": 6.035, "c": 12.092}, "sites": [["Be", "2a", 0, 0, 0], ["Al", "2b", 0, 0, 0.5], ["Al", "2c", 0, 0.5, 0.25], ["Po", "8g", 0.2164, 0.2581, 0.8703]], "relaxed_in": "r²SCAN+rVV10", "starting_structure": "a guess, made by putting other elements into another crystal's structure, with its cell estimated from like compounds, by learned potentials and a fit to DFT's volumes"}, "values": {"r²SCAN_gap_without_the_coupling_eV": 1.43, "r²SCAN_gap_with_the_coupling_eV": 0.64, "valence_top_at": "near k = (0.01, 0, 0)", "conduction_bottom_at": "near k = (0.01, 0, 0)", "valence_spin_splitting_meV": 16, "valence_spin_splitting_coefficient_α_eV_Å": 0.97, "conduction_spin_splitting_meV": 19, "conduction_spin_splitting_coefficient_α_eV_Å": 1.1}, "ground_state": {"method": "r²SCAN+rVV10", "program": "dft", "energy_above_hull_meV_per_atom": 0, "magnetic_order": "none"}, "notes_on_the_results": {"notes": ["Without the coupling, the valence edge at Γ has three levels within 89 meV. With it, the second pair of levels there lies 73 meV lower than the first, and the third 2.20 eV lower. The closest fit to one threefold level has a split-off energy of 2.16 eV. That doesn't count as a value, since without the coupling another level lies 2.25 eV lower, and the coupling here may be strong enough to mingle the two.", "Without the coupling, the conduction edge isn't a threefold level that lies clear of the other bands, so it gets no split-off energy.", "Spins at the valence edge: the band's two branches lie 16 meV apart. The edge lies 0.009 Å⁻¹ from Γ, where time reversal makes them meet, and 4.6 meV higher than the band there. Near Γ they part by 2αk, with a linear coefficient α of 0.97 eV Å across [0 0 1] and next to nothing along it. The two branches carry next to no spin.", "Spins at the conduction edge: the band's two branches lie 19 meV apart. The edge lies 0.009 Å⁻¹ from Γ, where time reversal makes them meet, and 5.2 meV lower than the band there. Near Γ they part by 2αk, with a linear coefficient α of 1.10 eV Å across [0 0 1] and next to nothing along it. The spins turn the opposite way to k as k goes round the point, in Dresselhaus's pattern. Their component along any one axis makes up at most 50% of their squared length, with each direction of k weighted by its splitting squared. Rashba's pattern makes up 0% of the spins' squared length, with the same weights."]}, "run_times": {"this_property": ["r²SCAN single point, 2 runs (7 atoms): 10 s (4×4×4 k-mesh) and 10 s (200 k-points) on 4 vCPUs.", "r²SCAN single point with band energies, 2 runs (7 atoms, 4×4×4 k-mesh): 10 s (bands at 28 k-points) and 15 s (bands at 62 k-points) on 4 vCPUs (AMD EPYC).", "r²SCAN+SOC single point with band energies (7 atoms, 4×4×4 k-mesh, with a search for the band edges over many further k-points): 2.0 min on 16 vCPUs (Intel Xeon).", "Together these used 34 vCPU-minutes."]}}